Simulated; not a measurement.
{"property": "formation energy and charge levels of a defect in a 2D semiconductor or insulator", "host": "monolayer GeSe (puckered)", "formula": "GeSe", "defect": "an adatom of Pd", "symbol": "Pd_ad", "series": ["Adatoms on monolayer GeSe, with what is put in changing", "Monolayers with Pd as an adatom, with the host changing"], "method": "Plane-wave PAW DFT in our DFT code, on a free-standing monolayer that repeats only in its plane, with no symmetry and no vibrations. r²SCAN+rVV10 made 125 rough relaxations in a cell of 48 sites at one k-point, from different sites, remade bonds, random moves and net spins, and from the lowest neutral shapes among 120 relaxations in a learned potential. The search had no starts from the learned potential PET-MAD. In 3,051 other cases its starts gave a neutral form over 0.1 eV (4% of a typical gap) below the other first starts' in 1.0%, and such a form of another defect in 2.4%. That test covered only neutral states. r²SCAN+rVV10 relaxed the lowest few at each charge in the main cell of 100 sites at Γ, and HSE06, which has no dispersion here, relaxed the lowest few of those, and each charge's shape at the next. r²SCAN+rVV10 also tried HSE06's lowest. rev-vdW-DF2 relaxed only r²SCAN+rVV10's lowest, or failing that HSE06's. Each of these three functionals has its own lattice, which is held. Forces were brought under 0.025 eV/Å. The charges from −2 to +2 were tried. The screened hybrid is a single point on HSE06's structure. It is r²SCAN with a share of exact exchange that follows the sheet's calculated screening, from 8% at short range to 100% at long range. Spin–orbit coupling is only in the values that name it, which are single points with any moment along the normal. Each listed charge's lowest state in the main cell was tested by our DFT code's search for lower electronic states. A charged cell is corrected to a lone defect by our own form of the dielectric-slab correction (after Komsa and others, Phys. Rev. X 4, 031044), with r²SCAN+rVV10's static polarisabilities and the far atoms' potentials. The large cell has 196 sites.", "lab_check_and_known_error": "This kind missed its lab check for levels, sites and ionisation energies, and passed it for the type of doping. The levels were measured by tunnelling in Mo and W dichalcogenides on substrates, while these sheets are free, and are themselves uncertain by 0.1 to 0.35 eV. With spin–orbit shifts added, HSE06's one-electron levels missed 21 measured depths by 0.30 eV on average (14% of the gap, against a mark of 10%), mostly by being shallower, and ordered 87% of clearly different pairs rightly. Its charge transition levels missed 12 by 0.29 eV (15%), the screened hybrid's by 0.27 (14%), and both ordered only 55% rightly. HSE06 had the measured type of doping in 24 of 26 cases, and the site, shape or spin in 10 of 14, some of them measured on thicker crystals, and two hosts' ionisation energies missed by 3% on average. Before doubtful measurements were set aside those were 25 of 29, 10 of 15 and, for three hosts, 6%. No formation energy was checked against a measurement. In r²SCAN+rVV10, and mostly in Mo and W dichalcogenides, a cell about twice as large moved formation energies and levels by 0.02 eV on average (under 1% of the mean energy or gap), though a shallow carrier's can move by 0.2. In that functional VASP repeated 49 formation energies to 0.02 eV on average (0.7% of their mean size), and 99 levels to under 0.01 eV (0.3% of the gap). In 59 cases from across this kind, a search with three times the starts found an HSE06 state that was over 0.1 eV lower (4% of a typical gap) at 10 of 195 charges, by up to 0.85 eV, though at none in a Mo or W dichalcogenide.", "definitions": "A defect counts as named while its guests stay near their sites and no other atom leaves its own by most of a bond. Other defects of the same atoms, such as swaps, weren't searched in full. Charge transition levels are thermodynamic, between the lowest shapes and spins found at each charge, and include the weakly screened energy of charging a sheet in vacuum. Of the band gaps, only the screened hybrid's and G₀W₀'s have that energy too, so a level just beyond another method's edge (a negative depth) can be inside a free sheet's gap. The screened hybrid's depths can be a few tenths of an eV too large, as its gap is mostly wider than G₀W₀'s and lacks spin–orbit coupling. A substrate or a dielectric would narrow the gap, and make donors and acceptors shallower. A carrier spreads over the cell if its mean weight on the outer half of the atoms is over 60% of that on all. A charge that is only such a carrier isn't counted, and a method that doesn't hold a charge has no value for its levels. A defect that is positive at mid-gap acts as a donor, and one that is negative as an acceptor, while a neutral one may still be a deep trap. There two charges are given where a level lies within 0.1 eV, and a neutral defect's spread carrier counts as given up. The screening length is 2π times the in-plane polarisability. One-electron levels are Kohn–Sham eigenvalues above that method's valence band, aligned by the far atoms with no charge correction. They're among the ten bands on either side of the last filled one, less those that spread over the cell. Without spin or spin–orbit coupling each holds two electrons. HSE06's solid reservoirs have r²SCAN+rVV10's cells, which are scaled to its own minimum unless they hold layers, chains or molecules. In a limit that is rich in one of the host's elements, the monolayer sets the other's, and no further compound is considered. A method in which the monolayer is unstable against its elements has no such limits. Heights count from the bent sheet, and nearest atoms are in Å from the defect's middle, with z along the normal. Moments are Hirshfeld's. A small v is a vacancy.", "notes": ["HSE06 suits metals poorly, so its formation energies that rest on metallic Pd are less sure, though the levels don't rest on that. In HSE06, r²SCAN+rVV10 and rev-vdW-DF2 that metal has a cohesion of about 3.0, 4.4 and 4.0 eV an atom.", "Pd_ad(+2) fits the model of its charge poorly, so its correction is less sure.", "Pd_ad(+2) ended with another shape in rev-vdW-DF2 than it started with.", "Pd_ad(-1) ended with another shape in rev-vdW-DF2 than it started with.", "Pd_ad(-2) bends or strains the whole cell, so its energy depends on the cell's size.", "Pd_ad(-2) fits the model of its charge poorly, so its correction is less sure.", "At the charge -2 the atoms ended as another defect than HSE06's, or didn't settle, in rev-vdW-DF2, so those values are left out.", "In the screened hybrid the charge +2 is stable over less than 0.15 eV, which is within the method's error.", "In HSE06 the charge +1 is stable over less than 0.15 eV, which is within the method's error.", "In HSE06 and the screened hybrid the charge -1 is stable over less than 0.15 eV, which is within the method's error."], "host_values": {"lattice_constants_Å": {"HSE06": [3.798, 4.605], "r²SCAN+rVV10": [3.765, 4.633], "rev-vdW-DF2": [3.96, 4.285]}, "bonds_in_HSE06_Å": {"Ge–Se": [2.52, 2.57]}, "band_gap_eV": {"HSE06": 1.91, "screened hybrid": 2.65, "r²SCAN+rVV10": 1.61, "rev-vdW-DF2": 1.19, "r²SCAN+rVV10 with spin–orbit coupling": 1.57, "G₀W₀ from r²SCAN, on HSE06's structure": 2.65}, "valence_band_from_the_vacuum_eV": {"HSE06": -5.12, "screened hybrid": -5.51, "r²SCAN+rVV10": -4.99, "rev-vdW-DF2": -4.71, "r²SCAN+rVV10 with spin–orbit coupling": -4.97}, "static_screening_length_in_r²SCAN+rVV10_Å": 46.0, "carriers_trapped_by_the_perfect_sheet": {"about": "In the same cells and methods, the sheet with no defect was searched for a pair of holes or of electrons that traps itself, from joined atoms and broken bonds, and in HSE06 for a single carrier, from a few distortions. A positive depth means that they are lower trapped than in the band, and a negative one that the state is metastable. No barrier to trapping was calculated, and none of this was checked against a measurement.", "states": [{"carriers": "an electron", "structure_in_HSE06": "No bond is made or broken. The largest moment is 0.23 μB, on Ge.", "transition": "(0/-1)", "below_the_conduction_band_eV": {"HSE06": -0.34, "screened hybrid": 0.04}}, {"carriers": "two electrons", "structure_in_HSE06": "Of the host's atoms, these have drawn together: Ge–Ge from 3.94 to 2.61 Å, Ge–Se from 3.45 to 2.61 Å and Ge–Se from 3.45 to 2.74 Å. Of the host's atoms, these have drawn apart: Ge–Se from 2.57 to 3.12 Å, Ge–Se from 2.57 to 3.16 Å and Ge–Se from 2.57 to 3.47 Å. The sheet bends by 0.3 Å across the cell.", "transition": "(0/-2)", "below_the_conduction_band_eV": {"HSE06": -0.17, "screened hybrid": 0.22, "r²SCAN+rVV10": -0.33}}]}, "formation_energy_eV_per_formula_unit": {"HSE06": -0.36, "r²SCAN+rVV10": -0.17, "rev-vdW-DF2": -0.29}}, "formation_energy_when_neutral_eV": {"caution": "Some of these results are doubtful; see the notes after them.", "from fcc Pd": {"HSE06": 0.36, "r²SCAN+rVV10": 0.79, "rev-vdW-DF2": 1.04, "r²SCAN+rVV10 in the large cell": 0.81}, "notes_on_the_results": {"caution": ["In HSE06 the neutral adatom has moved one of the sheet's atoms 1.4 Å off its site, so this isn't a plain adatom's value."]}}, "energy_released_as_the_free_neutral_atom_joins_the_sheet_eV": {"HSE06": 2.59, "r²SCAN+rVV10": 3.63, "rev-vdW-DF2": 2.98, "r²SCAN+rVV10 in the large cell": 3.61}, "charge_with_the_Fermi_level_at_mid_gap": {"HSE06": "0", "screened hybrid": "0", "r²SCAN+rVV10": "0", "rev-vdW-DF2": "0"}, "charges_stable_within_the_gap": {"HSE06": [1, 0, -1, -2], "screened hybrid": [2, 1, 0, -1, -2]}, "charge_transition_levels": [{"transition": "(+2/+1)", "from_the_vacuum_eV": {"HSE06": -5.37, "screened hybrid": -5.48, "r²SCAN+rVV10": -5.44, "r²SCAN+rVV10 with spin–orbit coupling": -5.43, "r²SCAN+rVV10 in the large cell": -5.5}, "above_the_valence_band_eV": {"HSE06": -0.25, "screened hybrid": 0.03, "r²SCAN+rVV10": -0.45, "r²SCAN+rVV10 with spin–orbit coupling": -0.46, "r²SCAN+rVV10 in the large cell": -0.51}, "below_the_conduction_band_eV": {"HSE06": 2.16, "screened hybrid": 2.62, "r²SCAN+rVV10": 2.06, "r²SCAN+rVV10 with spin–orbit coupling": 2.03, "r²SCAN+rVV10 in the large cell": 2.12}}, {"transition": "(+1/0)", "caution": "Some of these results are doubtful; see the notes after them.", "from_the_vacuum_eV": {"HSE06": -5.07, "screened hybrid": -5.15, "r²SCAN+rVV10": -5.2, "r²SCAN+rVV10 with spin–orbit coupling": -5.2, "r²SCAN+rVV10 in the large cell": -5.22}, "above_the_valence_band_eV": {"HSE06": 0.04, "screened hybrid": 0.37, "r²SCAN+rVV10": -0.21, "r²SCAN+rVV10 with spin–orbit coupling": -0.23, "r²SCAN+rVV10 in the large cell": -0.23}, "below_the_conduction_band_eV": {"HSE06": 1.86, "screened hybrid": 2.29, "r²SCAN+rVV10": 1.82, "r²SCAN+rVV10 with spin–orbit coupling": 1.8, "r²SCAN+rVV10 in the large cell": 1.84}, "notes_on_the_results": {"caution": ["In HSE06 the neutral adatom has moved one of the sheet's atoms 1.4 Å off its site, so this level may join two forms."]}}, {"transition": "(0/-1)", "caution": "Some of these results are doubtful; see the notes after them.", "from_the_vacuum_eV": {"HSE06": -3.73, "screened hybrid": -3.83, "r²SCAN+rVV10": -3.81, "rev-vdW-DF2": -3.94, "r²SCAN+rVV10 with spin–orbit coupling": -3.81, "r²SCAN+rVV10 in the large cell": -3.81}, "above_the_valence_band_eV": {"HSE06": 1.38, "screened hybrid": 1.69, "r²SCAN+rVV10": 1.18, "rev-vdW-DF2": 0.77, "r²SCAN+rVV10 with spin–orbit coupling": 1.16, "r²SCAN+rVV10 in the large cell": 1.18}, "below_the_conduction_band_eV": {"HSE06": 0.53, "screened hybrid": 0.97, "r²SCAN+rVV10": 0.43, "rev-vdW-DF2": 0.42, "r²SCAN+rVV10 with spin–orbit coupling": 0.41, "r²SCAN+rVV10 in the large cell": 0.43}, "notes_on_the_results": {"caution": ["In HSE06 the neutral adatom has moved one of the sheet's atoms 1.4 Å off its site, so this isn't a plain adatom's value. In rev-vdW-DF2 a carrier spreads over the cell, unlike in HSE06."]}}, {"transition": "(-1/-2)", "from_the_vacuum_eV": {"HSE06": -3.65, "screened hybrid": -3.69, "r²SCAN+rVV10": -3.64, "r²SCAN+rVV10 with spin–orbit coupling": -3.64, "r²SCAN+rVV10 in the large cell": -3.67}, "above_the_valence_band_eV": {"HSE06": 1.47, "screened hybrid": 1.82, "r²SCAN+rVV10": 1.35, "r²SCAN+rVV10 with spin–orbit coupling": 1.33, "r²SCAN+rVV10 in the large cell": 1.32}, "below_the_conduction_band_eV": {"HSE06": 0.44, "screened hybrid": 0.83, "r²SCAN+rVV10": 0.26, "r²SCAN+rVV10 with spin–orbit coupling": 0.23, "r²SCAN+rVV10 in the large cell": 0.28}}], "agreement_of_the_methods": "HSE06, r²SCAN+rVV10 and rev-vdW-DF2 agree on the sign of the formation energy from the elements, and span 0.68 eV, or 65% of the largest. HSE06, screened hybrid, r²SCAN+rVV10 and rev-vdW-DF2 agree on its charge at mid-gap. From the vacuum, the 3 functionals' (+2/+1) levels span 0.11 eV, or 6% of HSE06's gap. From the vacuum, the 3 functionals' (+1/0) levels span 0.13 eV, or 7% of HSE06's gap. From the vacuum, the 4 functionals' (0/-1) levels span 0.21 eV, or 11% of HSE06's gap. From the vacuum, the 3 functionals' (-1/-2) levels span 0.05 eV, or 3% of HSE06's gap.", "states": [{"charge": 2, "method": "HSE06", "net_spin_μB": 0, "structure": "One Pd lies 0.50 Å beyond the sheet's outer plane of atoms, in a hollow, with 2 Ge at 2.37 and 2.39 Å and 2 Se at 2.44 and 2.46 Å. Of the host's atoms, these have drawn together: Ge–Se from 3.45 to 2.60 Å. Of the host's atoms, these have drawn apart: Ge–Se from 2.57 to 3.48 Å. The sheet bends by 0.3 Å across the cell.", "Bader_charges_e": ["Pd -0.08"], "one_electron_levels_in_the_gap_eV": {"HSE06": ["0.91: empty, 47% on Se, 39% on Ge, 14% on Pd"], "r²SCAN+rVV10 with spin–orbit coupling": ["0.52 (×2): empty"]}, "charge_correction_eV": 2.26, "nearest_atoms": ["Pd 0.00 0.00 1.61", "Ge -2.22 -0.11 0.77", "Ge 2.16 -0.73 0.87", "Se 0.14 2.30 0.82", "Se 0.32 -2.42 1.36", "Ge 0.17 1.69 -1.67", "Se 2.05 -0.11 -1.51", "Se -1.87 0.07 -1.63"], "next_states_found": [{"higher_by_eV": {"HSE06": 0.17}, "net_spin_μB": 0, "structure": "One Pd lies 0.16 Å beyond the sheet's outer plane of atoms, in a hollow, with 3 Ge at 2.38, 2.41 and 2.76 Å and 2 Se at 2.41 and 2.48 Å. Of the host's atoms, these have drawn together: Ge–Se from 3.45 to 2.60 Å. Of the host's atoms, these have drawn apart: Ge–Se from 2.57 to 3.43 Å. The sheet bends by 0.1 Å across the cell."}]}, {"charge": 1, "method": "HSE06", "net_spin_μB": 1, "structure": "One Pd lies 0.61 Å beyond the sheet's outer plane of atoms, in a hollow, with 2 Ge at 2.37 and 2.45 Å and 2 Se at 2.48 Å. Of the host's atoms, these have drawn apart: Ge–Se from 2.57 to 3.41 Å. The sheet bends by 0.2 Å across the cell.", "largest_moments_μB": ["Pd 0.20", "Ge 0.11", "Se 0.09", "Ge 0.08", "Se 0.06", "Se 0.05"], "Bader_charges_e": ["Pd -0.11"], "one_electron_levels_in_the_gap_eV": {"HSE06": ["0.33: up, filled, 53% on Se, 36% on Ge, 11% on Pd", "0.86: down, empty, 45% on Se, 39% on Ge, 16% on Pd"], "r²SCAN+rVV10 with spin–orbit coupling": ["0.28: filled", "0.51: empty", "1.40: empty"]}, "charge_correction_eV": 0.57, "nearest_atoms": ["Pd 0.00 0.00 1.87", "Ge -2.20 -0.20 1.01", "Ge 2.23 -0.70 1.15", "Se 0.14 2.33 1.06", "Se 0.34 -2.43 1.50", "Ge 0.19 1.67 -1.42", "Se -1.84 0.04 -1.41", "Se 2.07 -0.10 -1.28"], "next_states_found": [{"higher_by_eV": {"HSE06": 0.11}, "net_spin_μB": 1, "structure": "One Pd lies 0.17 Å beyond the sheet's outer plane of atoms, in a hollow, with 3 Ge at 2.40, 2.48 and 2.65 Å and 2 Se at 2.41 and 2.52 Å. Of the host's atoms, these have drawn apart: Ge–Se from 2.57 to 3.32 Å. The sheet bends by 0.2 Å across the cell."}]}, {"charge": 0, "method": "HSE06", "net_spin_μB": 0, "structure": "One Se lies 1.10 Å outwards and 0.88 Å sideways from a site of Se, with 1 Pd at 2.43 Å and 2 Ge at 2.52 Å. From it, that site's other neighbours are 1 Ge at 3.56 Å. One Pd lies 0.33 Å beyond the sheet's outer plane of atoms, in a hollow, with 3 Ge at 2.37, 2.45 and 2.70 Å and 1 Se at 2.43 Å. The sheet bends by 0.5 Å across the cell.", "Bader_charges_e": ["Se -0.66", "Pd -0.32"], "one_electron_levels_in_the_gap_eV": {"HSE06": ["1.62: empty, 47% on Ge, 37% on Se, 15% on Pd"], "r²SCAN+rVV10 with spin–orbit coupling": ["1.20 (×2): empty"]}, "nearest_atoms": ["Se 0.25 1.02 2.51", "Pd -0.47 -1.15 1.67", "Ge -0.03 -0.56 -0.67", "Ge -1.52 -3.03 0.68", "Ge 2.38 2.15 1.76", "Ge -1.91 2.05 1.72", "Ge 1.71 -2.71 1.38", "Se -3.48 -0.06 1.18", "Se 2.07 2.43 -0.73", "Se -1.63 2.49 -0.75", "Se 1.98 -2.06 -1.02", "Se -1.75 -2.34 -1.64", "Se 0.20 -4.76 0.85", "Se 3.96 0.09 1.49"], "next_states_found": [{"higher_by_eV": {"HSE06": 0.04}, "net_spin_μB": 0, "structure": "One Pd lies 1.19 Å beyond the sheet's outer plane of atoms, in a hollow, with 2 Ge at 2.42 Å and 1 Se at 2.45 Å. The sheet bends by 0.2 Å across the cell."}, {"higher_by_eV": {"HSE06": 0.17}, "net_spin_μB": 0, "structure": "One Pd lies 0.16 Å beyond the sheet's outer plane of atoms, in a hollow, with 2 Se at 2.40 and 2.56 Å and 3 Ge at 2.44 and 2.55 (×2) Å. Of the host's atoms, these have drawn apart: Ge–Se from 2.52 to 3.00 Å and Ge–Se from 2.57 to 3.13 Å. The sheet bends by 0.3 Å across the cell."}]}, {"charge": -1, "method": "HSE06", "net_spin_μB": 1, "structure": "One Se lies 1.29 Å outwards and 1.06 Å sideways from a site of Se, with 1 Pd at 2.47 Å and 2 Ge at 2.51 Å. From it, that site's other neighbours are 1 Ge at 3.96 Å. One Pd lies 0.37 Å outwards and 1.18 Å sideways from a site of Se, with 3 Ge at 2.43, 2.45 and 2.50 Å and 1 Se at 2.47 Å. Of the host's atoms, these have drawn apart: Ge–Se from 2.57 to 3.11 Å. The sheet bends by 0.5 Å across the cell.", "largest_moments_μB": ["Se 0.17", "Ge 0.16", "Ge 0.15", "Pd 0.15", "Ge 0.09"], "Bader_charges_e": ["Se -0.70", "Pd -0.41"], "one_electron_levels_in_the_gap_eV": {"HSE06": ["0.50: up, filled, 46% on Ge, 42% on Se, 12% on Pd", "1.17: down, empty, 48% on Ge, 37% on Se, 15% on Pd"], "r²SCAN+rVV10 with spin–orbit coupling": ["0.47: filled", "0.84: empty"]}, "charge_correction_eV": 0.59, "nearest_atoms": ["Se 0.13 1.08 2.81", "Pd -0.24 -1.10 1.70", "Ge 0.00 -0.76 -0.71", "Ge -1.62 -2.97 0.98", "Ge 1.61 -2.73 1.28", "Ge -2.07 1.90 1.91", "Ge 2.32 1.97 1.92", "Se 1.96 2.30 -0.55", "Se -1.74 2.33 -0.56", "Se -3.64 -0.21 1.33", "Se 3.85 -0.12 1.48", "Se -1.85 -2.43 -1.44", "Se 0.08 -4.80 0.99", "Se 1.98 -2.30 -1.16"], "next_states_found": [{"higher_by_eV": {"HSE06": 0.02}, "net_spin_μB": 1, "structure": "One Se lies 1.31 Å outwards and 1.07 Å sideways from a site of Se, with 1 Pd at 2.48 Å and 2 Ge at 2.51 Å. From it, that site's other neighbours are 1 Ge at 3.95 Å. One Pd lies 0.40 Å outwards and 1.16 Å sideways from a site of Se, with 3 Ge at 2.43 and 2.46 (×2) Å and 1 Se at 2.48 Å. The sheet bends by 0.5 Å across the cell."}]}, {"charge": -2, "method": "HSE06", "net_spin_μB": 0, "structure": "One Se lies 1.42 Å outwards and 1.20 Å sideways from a site of Se, with 1 Pd at 2.47 Å and 2 Ge at 2.52 Å. From it, that site's other neighbours are 1 Ge at 4.33 Å. One Pd lies 0.17 Å outwards and 0.83 Å sideways from a site of Se, with 3 Ge at 2.43 and 2.45 (×2) Å and 1 Se at 2.47 Å. Of the host's atoms, these have drawn apart: Ge–Se from 2.57 to 3.31 Å (×2). The sheet bends by 0.5 Å across the cell.", "Bader_charges_e": ["Se -0.73", "Pd -0.52"], "one_electron_levels_in_the_gap_eV": {"HSE06": [], "r²SCAN+rVV10 with spin–orbit coupling": []}, "charge_correction_eV": 2.32, "nearest_atoms": ["Se 0.00 1.01 3.01", "Pd 0.00 -1.01 1.60", "Ge 0.00 -0.97 -0.83", "Ge 1.58 -2.84 1.23", "Ge -1.58 -2.84 1.23", "Ge 2.23 1.70 2.06", "Ge -2.23 1.70 2.06", "Se 1.86 2.10 -0.41", "Se -1.86 2.10 -0.41", "Se 1.96 -2.58 -1.25", "Se -1.96 -2.58 -1.25", "Se 3.78 -0.37 1.47", "Se -3.78 -0.37 1.47", "Se 0.00 -4.86 1.14"]}], "lowest_neutral_shapes_of_the_search": [{"method": "r²SCAN+rVV10, roughly, in the small cell", "above_the_lowest_eV": 0.0, "net_spin_μB": 0, "structure": "One Pd lies 0.16 Å beyond the sheet's outer plane of atoms, in a hollow, with 2 Se at 2.38 and 2.64 Å and 3 Ge at 2.46 (×2) and 2.51 Å. Of the host's atoms, these have drawn apart: Ge–Se from 2.52 to 3.21 Å."}, {"method": "r²SCAN+rVV10, roughly, in the small cell", "above_the_lowest_eV": 0.07, "net_spin_μB": 0, "structure": "One Pd lies 1.15 Å beyond the sheet's outer plane of atoms, in a hollow, with 2 Ge at 2.40 Å and 1 Se at 2.42 Å."}, {"method": "r²SCAN+rVV10, roughly, in the small cell", "above_the_lowest_eV": 0.16, "net_spin_μB": 0, "structure": "One Pd lies 0.57 Å beyond the sheet's outer plane of atoms, in a hollow, with 2 Ge at 2.35 and 2.46 Å and 2 Se at 2.47 and 2.50 Å. Of the host's atoms, these have drawn apart: Ge–Se from 2.56 to 3.42 Å."}, {"method": "r²SCAN+rVV10, roughly, in the small cell", "above_the_lowest_eV": 0.17, "net_spin_μB": 0, "structure": "One Pd lies 0.47 Å beyond the sheet's outer plane of atoms, in a hollow, with 2 Ge at 2.40 Å and 2 Se at 2.43 and 2.56 Å. Of the host's atoms, these have drawn apart: Ge–Se from 2.56 to 3.28 Å and Ge–Se from 2.56 to 3.31 Å."}], "run_times": ["r²SCAN+rVV10 single point in our DFT code (48 atoms): 20 s on 4 vCPUs (AMD EPYC).", "r²SCAN+rVV10 rough relaxations of the search, up to eight in turn, in our DFT code, 22 runs (49 atoms): 92 to 2,821 s each on 4 vCPUs (AMD EPYC 9755).", "relaxations with a learned potential, and not DFT (49 atoms): 5 s on one shared H100.", "r²SCAN+rVV10 single point in our DFT code, 7 runs (100 to 101 atoms): 39 to 214 s each on 16 vCPUs (AMD EPYC, AMD EPYC 9755).", "r²SCAN+rVV10 relaxation in our DFT code, 12 runs (101 atoms): 160 to 636 s each on 16 vCPUs (AMD EPYC 9755, Intel Xeon 6975P-C).", "HSE06 single point in our DFT code (100 atoms): 10 s on one H200.", "HSE06 relaxation in our DFT code, 20 runs (101 atoms): 14 to 50 s each on one H100.", "HSE06 search for a lower electronic state in our DFT code, 7 runs (101 atoms): 34 to 66 s each on one H100.", "r²SCAN+rVV10 search for a lower electronic state in our DFT code, 7 runs (101 atoms): 363 to 488 s each on 16 vCPUs (AMD EPYC 9755).", "screened hybrid single point in our DFT code (100 atoms): 30 s on one H200.", "screened hybrid single point with a search for a lower electronic state in our DFT code, 5 runs (101 atoms): 47 to 114 s each on one H100.", "rev-vdW-DF2 single point in our DFT code (100 atoms): 35 s on 16 vCPUs (AMD EPYC).", "rev-vdW-DF2 relaxation with a search for a lower electronic state in our DFT code, 5 runs (101 atoms): 171 to 644 s each on 16 vCPUs (AMD EPYC 9755).", "r²SCAN+rVV10 spin–orbit single point in our DFT code (100 atoms): 13 s on one H200.", "r²SCAN+rVV10 spin–orbit single point with a search for a lower electronic state in our DFT code, 5 runs (101 atoms): 19 to 53 s each on one H100.", "r²SCAN+rVV10 single point in our DFT code (196 atoms): 13 s on one H100.", "r²SCAN+rVV10 relaxation in our DFT code, 5 runs (197 atoms): 22 to 54 s each on one H100."]}